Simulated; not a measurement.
{"formula": "CaF2", "space_group": "Fm-3m", "property": "band gap under pressure", "method": {"name": "r²SCAN, from cells of slightly less and more volume with the shape and atoms relaxed, at 0 K", "program": "dft", "known_error": "In our tests of r²SCAN on nine mostly stiff crystals without moments, the gap's dE/d ln V was on average 1.0 eV from the measured one and its dE/dP 7 meV per GPa, though a soft crystal's error per GPa can be many times that."}, "notes": ["The remaining notes are on the crystal's structure and ground state.", "The gap of a halide in r²SCAN is typically 25 to 35% too narrow, by our tests."], "caution": "The crystal's structure or ground state is in some doubt; see the notes after the results.", "values": {"gap_slope_with_pressure_meV_per_GPa": 67.1, "gap_slope_with_log_volume_eV": -6.01, "least_direct_gap_slope_with_log_volume_eV": -6.19, "hydrostatic_bulk_modulus_GPa": 89.6}, "measured": ["The measured bulk modulus is 84.5 GPa, at 298 K, by ultrasonic pulse superposition, on a single crystal (Jones, thesis, 1976).", "Crystals usually soften as they warm, so a modulus that is measured at room temperature tends to lie below the true one at 0 K.", "Measured: bulk modulus 86 GPa (from measured single-crystal elastic constants).", "Measured: bulk modulus 86.3 GPa (fluorite, 298 K, adiabatic, from single-crystal constants)."], "structure": {"cell": {"a": 5.439}, "sites": [["Ca", "4a", 0, 0, 0], ["F", "8c", 0.25, 0.25, 0.25]], "relaxed_in": "r²SCAN", "starting_structure": "a calculated one from the Open Quantum Materials Database"}, "ground_state": {"method": "r²SCAN", "program": "dft", "energy_above_hull_meV_per_atom": 0, "band_gap_eV": 8.03, "magnetic_order": "none"}, "notes_on_the_results": {"notes": ["With 2% less and more volume (steps of 0.02 in ln V), and the shape and atoms relaxed, the pressure changes by +1.87 and −1.71 GPa, which is a bulk modulus of 89.6 GPa.", "The r²SCAN gap changes by +121 meV when squeezed and by −119 meV when stretched, so dE/d ln V is −6.01 eV and dE/dP is 67.1 meV per GPa.", "The least direct gap changes by +125 meV when squeezed and by −123 meV when stretched, so its dE/d ln V is −6.19 eV and its dE/dP is 69.0 meV per GPa.", "The remaining notes are on the crystal's structure and ground state.", "The crystal's relaxation began in space group Pa-3 with 12 atoms in the primitive cell, and ended within 0.03 Å of the higher symmetry of space group Fm-3m.", "Only estimates put some other structures of this formula higher, so one may still be lower. They rest partly on a stored DFT result in the DFT code's r²SCAN+rVV10, shifted by a fit to the scale of the DFT code's r²SCAN, and partly on a structure that a learned potential relaxed, and DFT didn't."]}, "run_times": {"this_property": ["r²SCAN relaxation in a fixed cell, 3 runs (3 atoms, 1,024 k-points, 1 step): 4 to 5 s each on 4 vCPUs (AMD EPYC), summing to 14 s.", "r²SCAN single point with band energies, 3 runs (3 atoms, 6×6×6 k-mesh, bands at 32 k-points): 4 s each on 4 vCPUs (AMD EPYC), summing to 12 s.", "Together these used 1.7 vCPU-minutes."]}}